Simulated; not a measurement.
{"material": "amorphous SiO₂/largely crystalline HfO₂ with an oxide layer of 75% Ca and 25% Nb", "family": "dipole layers between amorphous silica and largely crystalline hafnia", "design": {"dopant": "Nb", "codopant": "Ca", "share": 75}, "added_cations_1e14_per_cm2": {"Ca": 5.44, "Nb": 1.81}, "method": "Learned potentials made this structure. NEP89 quenched the two films, and PET-MAD relaxed them, and then, with every mass set to 25 u, melted the middle of the stack at 5000 K, held it at 3200 K for 4.5 ps, cooled it to 1400 K in 9 ps and then to 100 K, and relaxed it. r²SCAN at 500 eV (PAW, Γ point, dipole correction) then relaxed it for up to 12 steps, towards 0.12 eV/Å. Atoms tagged 0 stayed where the potentials put them, and those tagged 2 moved as one body. The undoped stacks' and crystalline oxides' values were calculated beforehand in the DFT code, with the same PAW files. A threshold shift is the vacuum step of a blank, which is the same stack with a layer of HfO₂, less this stack's.", "check_against_measurements": "This method missed its check: for six elements, differences between mean shifts were 0.32 V off, where 0.25 was allowed and predicting no change gives 0.44. That supports a large change's direction, and not its size. The other quantities are unchecked. No measured shift was compared for Ca. No measured shift was compared for Nb.", "limits": "There is no silicon channel, gate metal or fixed charge, and the layer was put at the interface by hand. The potentials have no explicit long-range electrostatics. PET-MAD's energies favour large dipoles more than r²SCAN's do, so it probably exaggerates differences between layers. The slab's free faces can set its gap. The melt's height is fixed by an assumed volume for each oxide, which the added thickness mostly repeats.", "note": "This is one small glass. Its step scatters from glass to glass by 0.6 to 1.2 V, depending on the layer, so only the mean of many is a prediction. A state's shares are as the DFT code divides it among the atoms, and another division would give other shares.", "zero_of_the_shifts": "The blank only adds HfO₂ to HfO₂, which should shift nothing, yet its vacuum step lies 0.26 ± 0.05 V from that of the stack with no layer, for an unknown cause. So the zero of these shifts is unsure by about that much, and those from the blank were mostly more negative than the measured ones.", "threshold_shift_of_all_cells_V": {"mean": -0.777, "standard_error": 0.077, "cells": 128, "mean_from_the_stack_with_no_layer": -0.513}, "r2SCAN": {"vacuum_step_hafnia_less_silica_eV": -2.26, "slab_gap_eV": 2.993, "highest_filled_state_shares": {"Si": 0.03, "O": 0.94, "Hf": 0.0, "Nb": 0.0, "Ca": 0.02}, "lowest_empty_state_shares": {"Si": 0.0, "O": 0.4, "Hf": 0.6, "Nb": 0.0, "Ca": 0.0}, "threshold_shift_V": 0.477, "largest_force_left_eV_per_angstrom": 0.073, "dopants": {"Ca": {"effective_coordination_number": 4.77, "oxygen_bond_angstrom": 2.346, "share_of_its_oxygens_on_Si": 0.64, "share_of_its_oxygens_on_Hf": 0.28}, "Nb": {"effective_coordination_number": 4.42, "oxygen_bond_angstrom": 1.9, "share_of_its_oxygens_on_Si": 0.33, "share_of_its_oxygens_on_Hf": 0.22}}, "Si_O_Si_bridges": 39, "oxygens_on_one_Si": 18, "O_O_bonds": 0}, "structure_from_the_learned_potentials": {"cell_angstrom": [10.5, 10.5, 29.0], "elements": "Si Si Si O O Si O Si O O O O O Si O Si O Si O O O Si O O Si O O O O O Si Si Si O Si Si O Si O O O O Si O Si O O O O O Si Si O O O Si Si O O O Si O O Si O O O O O O O O O O Hf O Hf Hf Hf O O Hf O O O O O O Hf Hf O Hf Hf O O Hf Hf O O Hf Hf Hf O O O Hf O Hf O Hf Hf O O O O O Hf O O Hf O O O O O O O O O O Hf O O O O O Hf O O Hf O O O Hf O Nb O O Nb O O O Ca Ca O O O Ca Ca Ca O O Ca", "tags": "0111111110000101010111011111001000110011111001111100000000010000100101112111222211211221122121221212212121112212111211221111212112112221212222211111111111111111111", "positions_angstrom": [[6.223, 4.49, 6.572], [7.612, 3.272, 9.039], [9.664, 3.777, 13.105], [5.244, 0.978, 12.876], [0.738, 5.218, 16.37], [2.509, 5.199, 10.172], [2.366, 5.031, 11.752], [3.402, 0.954, 16.295], [3.85, 4.371, 9.718], [4.187, 0.811, 5.922], [7.568, 8.087, 6.023], [6.368, 3.982, 8.1], [7.666, 4.291, 5.824], [5.281, 4.274, 10.534], [9.73, 7.758, 7.505], [6.087, 2.13, 16.747], [4.166, 2.169, 8.116], [9.222, 0.978, 11.793], [9.373, 4.705, 7.759], [9.956, 3.374, 14.749], [2.228, 1.101, 15.291], [3.279, 7.967, 10.96], [4.89, 8.663, 6.377], [2.842, 3.539, 18.172], [9.922, 4.3, 16.124], [5.849, 5.824, 10.399], [7.297, 7.913, 11.042], [8.012, 0.794, 10.613], [3.679, 10.112, 8.215], [10.27, 10.38, 7.232], [7.684, 0.439, 9.028], [9.988, 9.17, 8.246], [6.169, 7.696, 6.832], [6.127, 0.39, 8.397], [6.135, 7.438, 10.056], [4.271, 1.824, 11.885], [9.416, 6.224, 5.475], [9.2, 7.764, 5.97], [9.106, 3.613, 9.768], [1.114, 4.742, 9.436], [0.186, 7.798, 11.228], [10.459, 10.478, 11.234], [0.779, 9.124, 10.581], [8.571, 9.499, 8.923], [10.389, 3.931, 8.771], [4.816, 8.312, 10.572], [8.066, 1.869, 8.302], [6.606, 3.297, 10.311], [2.783, 6.804, 9.919], [8.245, 0.759, 13.062], [9.216, 4.729, 6.129], [3.746, 9.859, 6.595], [6.428, 7.874, 8.456], [5.076, 3.48, 5.967], [2.205, 9.547, 6.055], [0.645, 10.102, 5.899], [0.906, 2.618, 6.23], [0.977, 9.071, 8.866], [0.717, 1.18, 5.427], [4.564, 1.086, 10.426], [3.995, 2.358, 6.496], [5.842, 6.102, 6.534], [2.51, 2.918, 6.104], [4.596, 0.791, 8.878], [2.734, 1.858, 12.161], [0.59, 2.769, 7.849], [10.373, 3.712, 5.553], [2.364, 9.343, 10.979], [10.183, 8.895, 5.204], [8.432, 8.227, 13.774], [4.336, 10.123, 16.362], [4.886, 3.436, 11.92], [9.813, 4.56, 21.974], [6.305, 8.807, 18.118], [7.962, 4.842, 18.266], [1.108, 0.692, 20.037], [1.064, 0.425, 22.267], [6.313, 8.333, 23.364], [2.809, 3.087, 23.366], [6.313, 9.807, 21.975], [2.873, 6.032, 18.077], [9.837, 1.996, 19.564], [6.312, 1.835, 21.781], [9.824, 0.685, 18.051], [6.218, 5.94, 18.172], [4.561, 1.79, 23.739], [1.063, 1.795, 23.739], [1.058, 8.428, 19.863], [6.358, 2.073, 19.706], [9.813, 3.089, 23.366], [2.814, 9.81, 21.981], [9.768, 7.301, 19.746], [6.31, 3.086, 23.366], [1.188, 5.908, 20.114], [1.063, 7.043, 23.74], [9.816, 8.338, 23.368], [4.566, 9.815, 18.365], [2.813, 1.837, 21.781], [7.942, 5.937, 20.125], [4.563, 0.423, 22.266], [4.56, 5.672, 22.26], [8.117, 9.799, 18.264], [6.316, 7.084, 21.777], [2.793, 0.843, 17.934], [8.059, 1.79, 23.738], [0.992, 9.743, 18.244], [4.505, 5.891, 20.136], [2.768, 2.075, 19.625], [8.064, 7.04, 23.733], [1.062, 5.677, 22.264], [6.318, 7.367, 19.687], [1.059, 4.237, 23.793], [8.11, 3.203, 19.531], [10.37, 10.333, 14.179], [4.563, 8.416, 19.937], [4.561, 4.232, 23.787], [1.126, 4.724, 18.383], [0.959, 3.196, 19.776], [9.819, 1.84, 21.783], [2.814, 8.336, 23.366], [0.079, 5.097, 12.894], [4.638, 3.209, 19.895], [8.013, 8.461, 19.923], [4.587, 0.684, 19.992], [8.061, 4.233, 23.789], [9.776, 5.781, 18.464], [9.815, 9.81, 21.979], [8.018, 0.688, 20.036], [2.844, 8.713, 18.13], [6.312, 4.557, 21.974], [2.799, 7.35, 19.698], [2.745, 5.722, 14.543], [4.564, 7.038, 23.733], [2.812, 7.087, 21.779], [9.824, 7.089, 21.78], [0.648, 7.469, 14.25], [8.062, 5.672, 22.262], [9.736, 8.63, 18.255], [2.81, 4.56, 21.978], [8.063, 0.422, 22.266], [4.565, 9.48, 23.791], [8.061, 9.482, 23.792], [1.065, 9.486, 23.796], [4.503, 4.706, 18.526], [8.163, 4.263, 12.903], [1.77, 6.202, 13.166], [8.535, 9.672, 16.218], [7.19, 2.134, 15.634], [9.777, 8.816, 14.92], [3.101, 7.502, 12.505], [9.988, 2.4, 12.214], [8.461, 4.966, 16.311], [6.73, 2.6, 13.385], [8.891, 6.692, 12.158], [6.35, 0.946, 17.925], [0.815, 9.041, 16.398], [6.182, 3.435, 17.815], [9.358, 1.288, 15.635], [6.757, 9.635, 12.567], [2.066, 7.197, 16.135], [10.049, 3.321, 17.503], [4.534, 2.181, 16.296], [1.889, 0.287, 13.248]]}, "structure_after_r2SCAN": {"cell_angstrom": [10.5, 10.5, 29.0], "elements": "Si Si Si O O Si O Si O O O O O Si O Si O Si O O O Si O O Si O O O O O Si Si Si O Si Si O Si O O O O Si O Si O O O O O Si Si O O O Si Si O O O Si O O Si O O O O O O O O O O Hf O Hf Hf Hf O O Hf O O O O O O Hf Hf O Hf Hf O O Hf Hf O O Hf Hf Hf O O O Hf O Hf O Hf Hf O O O O O Hf O O Hf O O O O O O O O O O Hf O O O O O Hf O O Hf O O O Hf O Nb O O Nb O O O Ca Ca O O O Ca Ca Ca O O Ca", "tags": "0111111110000101010111011111001000110011111001111100000000010000100101112111222211211221122121221212212121112212111211221111212112112221212222211111111111111111111", "positions_angstrom": [[6.223, 4.49, 6.572], [7.617, 3.26, 9.028], [9.664, 3.525, 12.961], [5.355, 0.886, 12.812], [0.584, 4.703, 16.309], [2.56, 5.1, 10.086], [2.434, 4.785, 11.642], [3.23, 0.23, 16.246], [3.915, 4.311, 9.632], [4.187, 0.811, 5.922], [7.568, 8.087, 6.023], [6.368, 3.982, 8.1], [7.666, 4.291, 5.824], [5.301, 4.201, 10.518], [9.73, 7.758, 7.505], [5.954, 1.399, 16.678], [4.166, 2.169, 8.116], [9.207, 0.788, 11.743], [9.373, 4.705, 7.759], [9.83, 2.972, 14.564], [2.082, 0.502, 15.244], [3.282, 7.812, 11.014], [4.89, 8.663, 6.377], [2.693, 2.777, 18.112], [9.778, 3.786, 15.993], [5.882, 5.755, 10.404], [7.32, 7.846, 10.994], [7.962, 0.698, 10.63], [3.679, 10.112, 8.215], [10.27, 10.38, 7.232], [7.671, 0.415, 9.026], [9.988, 9.17, 8.246], [6.169, 7.696, 6.832], [6.127, 0.39, 8.397], [6.136, 7.377, 10.041], [4.308, 1.746, 11.912], [9.416, 6.224, 5.475], [9.2, 7.764, 5.97], [9.1, 3.646, 9.774], [1.136, 4.743, 9.374], [0.123, 7.612, 11.08], [10.439, 10.286, 11.218], [0.762, 8.955, 10.548], [8.571, 9.499, 8.923], [10.389, 3.931, 8.771], [4.814, 8.209, 10.636], [8.096, 1.849, 8.334], [6.607, 3.213, 10.286], [2.811, 6.71, 9.906], [8.325, 0.562, 13.079], [9.216, 4.729, 6.129], [3.746, 9.859, 6.595], [6.428, 7.874, 8.456], [5.076, 3.48, 5.967], [2.205, 9.547, 6.055], [0.645, 10.102, 5.899], [0.906, 2.618, 6.23], [0.977, 9.071, 8.866], [0.717, 1.18, 5.427], [4.492, 1.048, 10.425], [3.995, 2.358, 6.496], [5.842, 6.102, 6.534], [2.51, 2.918, 6.104], [4.596, 0.791, 8.878], [2.804, 1.768, 12.327], [0.59, 2.769, 7.849], [10.373, 3.712, 5.553], [2.325, 9.158, 11.057], [10.183, 8.895, 5.204], [8.438, 7.792, 13.666], [4.11, 9.358, 16.294], [4.899, 3.367, 11.905], [9.656, 3.726, 21.897], [6.166, 8.044, 18.028], [7.807, 4.07, 18.171], [0.974, -0.103, 20.01], [0.907, -0.409, 22.19], [6.156, 7.5, 23.287], [2.652, 2.253, 23.29], [6.156, 8.974, 21.898], [2.751, 5.279, 17.99], [9.666, 1.196, 19.576], [6.155, 1.001, 21.705], [9.695, -0.044, 18.042], [6.059, 5.174, 18.096], [4.404, 0.957, 23.662], [0.906, 0.962, 23.663], [0.89, 7.621, 19.818], [6.208, 1.273, 19.628], [9.656, 2.255, 23.29], [2.657, 8.976, 21.904], [9.606, 6.526, 19.669], [6.153, 2.252, 23.289], [1.072, 5.084, 20.029], [0.906, 6.21, 23.663], [9.659, 7.504, 23.292], [4.424, 9.033, 18.287], [2.656, 1.004, 21.704], [7.763, 5.123, 20.049], [4.405, -0.41, 22.189], [4.403, 4.838, 22.183], [7.991, 9.044, 18.119], [6.159, 6.25, 21.7], [2.631, 0.1, 17.882], [7.902, 0.957, 23.661], [0.827, 9.005, 18.237], [4.346, 5.086, 20.075], [2.607, 1.316, 19.553], [7.907, 6.207, 23.656], [0.905, 4.843, 22.187], [6.18, 6.589, 19.602], [0.902, 3.404, 23.716], [7.984, 2.398, 19.414], [10.346, 9.844, 14.127], [4.424, 7.621, 19.855], [4.404, 3.398, 23.711], [0.989, 3.975, 18.248], [0.766, 2.399, 19.621], [9.662, 1.006, 21.706], [2.656, 7.502, 23.29], [0.141, 4.787, 12.795], [4.486, 2.412, 19.827], [7.872, 7.664, 19.833], [4.455, -0.118, 19.909], [7.904, 3.399, 23.712], [9.621, 4.965, 18.452], [9.658, 8.976, 21.903], [7.841, -0.116, 19.98], [2.682, 7.96, 18.108], [6.155, 3.724, 21.898], [2.649, 6.554, 19.633], [2.787, 5.252, 14.503], [4.407, 6.205, 23.656], [2.654, 6.253, 21.703], [9.666, 6.256, 21.704], [0.681, 7.025, 14.192], [7.904, 4.838, 22.185], [9.597, 7.848, 18.156], [2.652, 3.726, 21.901], [7.905, -0.412, 22.19], [4.408, 8.647, 23.714], [7.904, 8.648, 23.715], [0.908, 8.652, 23.72], [4.356, 3.93, 18.457], [8.186, 4.074, 12.753], [1.848, 5.819, 13.131], [8.456, 9.102, 16.142], [7.061, 1.532, 15.578], [9.784, 8.308, 14.821], [3.093, 7.236, 12.515], [10.012, 2.191, 12.045], [8.296, 4.398, 16.237], [6.768, 2.471, 13.424], [8.874, 6.41, 11.922], [6.23, 0.187, 17.818], [0.724, 8.459, 16.368], [6.036, 2.672, 17.773], [9.257, 0.796, 15.515], [6.784, 9.471, 12.547], [2.048, 6.649, 16.115], [9.92, 2.662, 17.228], [4.398, 1.418, 16.268], [1.746, 0.138, 13.086]]}, "run_times": ["melt and quench of 2 cells with the learned potential PET-MAD, 64 runs (163 atoms): 3,437 to 7,328 s each on 4 vCPUs (AMD EPYC).", "r²SCAN relaxation, 128 runs (163 atoms): 124 to 927 s each on 16 vCPUs (AMD EPYC, Intel Xeon).", "HSE06 single point, 4 runs (163 atoms): 582 to 1,084 s each on 16 vCPUs (AMD EPYC, Intel Xeon)."]}